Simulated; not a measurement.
{"formula": "Bi4Te5S", "space_group": "Cm", "property": "Seebeck coefficient against doping and temperature", "of": {"carriers": "holes"}, "method": {"name": "Boltzmann equation at a constant relaxation time, on HSE06's bands with spin–orbit coupling, as our own script fitted them to its levels and r²SCAN's", "program": "The DFT code and BoltzTraP2 26.3.1", "known_error": "In our tests on five undoped semimetals at 300 K, it had the wrong sign in two, and missed the measured coefficients by 8 to 79 μV/K, while it gave another, Fe₂VAl, a false gap of about 1 eV. In later tests with the DFT code on ScAs and WSi₂, whose bands overlap by over 1 eV, it had the right signs, and missed their small coefficients by up to 7 μV/K. In our tests on 16 doped crystals with gaps under 1 eV in r²SCAN, it missed 66 measured coefficients by 20 μV/K in the median, and nine in ten by under 70. Our checks add no k-points between the lines that a note describes, so a value can occasionally be off by several times what they show, above all where many bands cross near an edge, as in a supercell."}, "notes": ["The undoped values hang on the gap, and the coefficient above all on the assumption that electrons and holes have the same relaxation time.", "Each mass is that of one parabolic band with as many holes and the same conductivity or Seebeck coefficient. Those are of the holes alone, and count the undoped crystal's own among them.", "The values without an axis are for grains of all orientations side by side. In so low a symmetry the axes are the conductivity's principal ones, which are found anew at each doping and temperature.", "While one sign of carrier conducts, the coefficient depends on how the relaxation time changes with energy, and not on its length. The second set of values has scattering in proportion to the density of states, which in doped crystals missed measurements by more, nearly always falling short, and sometimes had the wrong sign.", "The highest power factor is sought among the dopings of 10¹⁷ to 10²¹ per cm³ that give the coefficient the carriers' own sign, and leave the Fermi level within 0.5 eV of the gap.", "Doping only moves the Fermi level in the static crystal's bands, which is crude at 10²¹ per cm³. Phonon drag and polarons are left out, and whether the crystal can be so doped or so heated isn't calculated.", "The remaining notes are on the crystal's structure and ground state.", "Without spin–orbit coupling, the gap in r²SCAN+rVV10 of a compound of Pb, Bi or Po can be far wider than the real one, as it is in PbTe and Bi₂Te₃.", "With spin–orbit coupling a gap in r²SCAN+rVV10 is usually too narrow, so it needn't be nearer the real one than the gap without."], "caution": "Some of these results are doubtful; see the notes after them.", "structure": {"cell": {"a": 20.866, "b": 4.335, "c": 7.49, "beta": 97.09}, "sites": [["Bi", "2a", 0, 0, 0], ["Bi", "2a", 0.2017, 0, 0.4103], ["Bi", "2a", 0.4974, 0, 0.5204], ["Bi", "2a", 0.6968, 0, 0.9108], ["Te", "2a", 0.0997, 0, 0.7068], ["Te", "2a", 0.2827, 0, 0.0997], ["Te", "2a", 0.5962, 0, 0.21], ["Te", "2a", 0.7838, 0, 0.6107], ["Te", "2a", 0.9161, 0, 0.3146], ["S", "2a", 0.4359, 0, 0.8204]], "relaxed_in": "r²SCAN+rVV10", "starting_structure": "a calculated one, made by putting other elements into a structure from the Materials Project or the Crystallography Open Database and relaxing it with the learned potential PET-OMat"}, "values": {"net_doping_per_cm3": [1e+18, 1e+19, 1e+20, 1e+21], "seebeck_coefficient_microvolt_per_K": {"300 K": [38, 233, 123, 33], "600 K": [-5, 58, 178, 66], "900 K": [-5, 16, 151, 98]}, "seebeck_coefficient_with_scattering_by_density_of_states_microvolt_per_K": {"300 K": [-111, -45, 65, -11], "600 K": [-85, -86, 10, 2], "900 K": [-77, -78, -57, 11]}, "seebeck_coefficient_by_axis_microvolt_per_K": {"best conducting": {"300 K": [27, 232, 119, 28], "600 K": [-16, 45, 171, 54], "900 K": [-18, 2, 135, 83]}, "second": {"300 K": [25, 227, 120, 30], "600 K": [-34, 28, 168, 65], "900 K": [-34, -15, 127, 98]}, "third": {"300 K": [136, 256, 141, 49], "600 K": [216, 248, 222, 90], "900 K": [216, 232, 257, 127]}}, "conductivity_over_relaxation_time_1e18_per_ohm_m_s": {"300 K": [0.59, 1.1, 8.4, 45], "600 K": [2.8, 2.7, 7.3, 42], "900 K": [5.7, 5.7, 7.6, 39]}, "conductivity_over_relaxation_time_by_axis_1e18_per_ohm_m_s": {"best conducting": {"300 K": [0.88, 1.6, 12, 60], "600 K": [4.1, 4.0, 10, 55], "900 K": [8.4, 8.2, 11, 48]}, "second": {"300 K": [0.71, 1.3, 9.6, 45], "600 K": [3.5, 3.4, 8.2, 43], "900 K": [7.3, 7.1, 8.7, 40]}, "third": {"300 K": [0.19, 0.43, 3.4, 30], "600 K": [0.66, 0.81, 3.4, 29], "900 K": [1.5, 1.6, 3.6, 27]}}, "undoped_seebeck_coefficient_microvolt_per_K": {"300 K": -18, "600 K": -12, "900 K": -7}, "undoped_seebeck_coefficient_with_scattering_by_density_of_states_microvolt_per_K": {"300 K": -107, "600 K": -84, "900 K": -77}, "undoped_seebeck_coefficient_by_axis_microvolt_per_K": {"best conducting": {"300 K": -28, "600 K": -23, "900 K": -20}, "second": {"300 K": -33, "600 K": -40, "900 K": -36}, "third": {"300 K": 89, "600 K": 211, "900 K": 213}}, "undoped_conductivity_over_relaxation_time_1e18_per_ohm_m_s": {"300 K": 0.61, "600 K": 2.8, "900 K": 5.7}, "undoped_conductivity_over_relaxation_time_by_axis_1e18_per_ohm_m_s": {"best conducting": {"300 K": 0.92, "600 K": 4.1, "900 K": 8.4}, "second": {"300 K": 0.74, "600 K": 3.5, "900 K": 7.3}, "third": {"300 K": 0.18, "600 K": 0.64, "900 K": 1.4}}, "undoped_carriers_of_each_sign_per_cm3": {"300 K": 1.9e+18, "600 K": 1.3e+19, "900 K": 3.3e+19}, "fermi_level_below_the_valence_band_top_eV": {"300 K": [-0.05, -0.01, 0.07, 0.28], "600 K": [-0.08, -0.06, 0.04, 0.26], "900 K": [-0.12, -0.1, -0.01, 0.23]}, "conductivity_mass_in_electron_masses": {"300 K": [0.27, 0.28, 0.34, 0.63], "600 K": [0.37, 0.38, 0.41, 0.67], "900 K": [0.48, 0.48, 0.5, 0.73]}, "seebeck_mass_in_electron_masses": {"300 K": [0.9, 0.92, 1.0, 1.1], "600 K": [1.0, 1.0, 1.0, 1.1], "900 K": [1.1, 1.1, 1.1, 1.2]}, "highest_power_factor_over_relaxation_time_1e10_W_per_m_K2_s": {"300 K": 13, "600 K": 27, "900 K": 40}, "doping_at_that_power_factor_per_cm3": {"300 K": 7e+19, "600 K": 2e+20, "900 K": 5e+20}, "seebeck_coefficient_at_that_power_factor_microvolt_per_K": {"300 K": 144, "600 K": 139, "900 K": 131}, "gap_of_these_bands_eV": 0.04}, "ground_state": {"method": "r²SCAN+rVV10", "program": "dft", "energy_above_hull_meV_per_atom": 28, "magnetic_order": "none"}, "notes_on_the_results": {"notes": ["The bands are r²SCAN's, corrected by a fit to HSE06's own levels at 36 k-points. Near the edges the fit misses a point that is left out of it by about 4 meV, on average.", "The bands have a gap of 0.04 eV, against a gap of 0.03 eV in r²SCAN with spin–orbit coupling. A narrow gap or an overlap can change much with the method, and these results with it. HSE06 was made self-consistent on a thin k-mesh, which can widen a narrow gap by about 0.05 eV.", "Within 0.3 eV of their top, the valence bands have maxima at a point near k = (0.36, 0, −0.06) (2 valleys, with one spin), at a point near k = (0.76, 0.07, 0.06) (4 valleys, with one spin) and at a point near k = (0.79, 0, −0.15) (2 valleys, with one spin, 0.02 eV lower). Here k is in the reciprocal axes of the conventional cell. Valleys with a barrier of under 15 meV between them count as one. Where the coupling parts the spins, a valley that is named for a point may lie beside it. Where two bands cross, the interpolation can make the crossing look like a valley.", "The sums count the calculated bands' states within 1.2 eV of the band edges, with BoltzTraP2's limit on the Fermi function's argument (fd._FD_XMAX) set to 60. For the second set, our script finds the mean squared velocity at each energy in bins of 0.005 meV, on up to eight randomly shifted k-meshes.", "BoltzTraP2 interpolated the bands from 2,026 k-points that symmetry leaves distinct, and misses further points near the edges by about 1 meV. The crystal's lattice planes lie up to 10.4 Å apart, so each k-point near a band edge was put on a line of 12 across the zone, at right angles to those planes. As a check, the sums were repeated with lines of half as many, and with a Fourier series that is smoother from one line to the next, and on a coarser mesh of the interpolated bands, each time with other random shifts. That changes the given tables of Seebeck coefficients and conductivities by 4% or less, with a coefficient's size taken as at least 86 μV/K and at most 500.", "The undoped crystal's own electrons and holes change the coefficient by 10 μV/K or more up to 10¹⁹ per cm³ at 300 K, up to 10²⁰ at 600 K and up to 10²⁰ at 900 K, and the second set's often at heavier doping and lower temperature too. Those values, of which some even have their sign reversed, hang on the gap, and on giving electrons and holes the same relaxation time."]}, "run_times": {"this_property": ["r²SCAN single point, 2 runs (10 atoms): 9 s (36 k-points) and 18 s (135 k-points) on 4 vCPUs (AMD EPYC).", "r²SCAN single point with band energies (10 atoms, 80 k-points, bands at 114 k-points): 14 s on 16 vCPUs (AMD EPYC).", "r²SCAN single point with band energies (10 atoms, 80 k-points, bands at 5 k-points): 19 s on 4 vCPUs (AMD EPYC).", "r²SCAN+SOC single point with band energies, 28 runs (10 atoms, 60 k-points): from 34 s (bands at 4 k-points) to 4.0 min (bands at 97 k-points) on 16 vCPUs, summing to 44 min.", "Gaussian-process model of a hybrid's correction to the bands, 3 runs: 6 to 11 s each on 4 vCPUs (AMD EPYC), summing to 24 s.", "HSE06+SOC single point with band energies, 3 runs (10 atoms, 15 k-points, light settings): from 2.9 min (bands at 9 k-points) to 4.0 min (bands at 12 k-points) on 32 vCPUs (AMD EPYC), summing to 9.8 min.", "BoltzTraP2, band interpolation and Boltzmann transport, 2 runs (10 atoms, 18 bands, 2,026 irreducible k-points): 1.8 to 2.6 min each on 16 vCPUs.", "BoltzTraP2, band interpolation and Boltzmann transport, 2 runs (10 atoms, 18 bands): 69 s (2,026 irreducible k-points) and 1.8 min (1,633 irreducible k-points) on 4 vCPUs (AMD EPYC).", "BoltzTraP2, band interpolation and search for valleys (10 atoms, 18 bands, 579 irreducible k-points): 23 s on 4 vCPUs (AMD EPYC).", "Together these used 19 vCPU-hours."]}}